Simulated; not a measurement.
{"formula": "TaV6Mo5", "space_group": "Cmmm", "property": "optical response and colour of a metal", "method": {"name": "r²SCAN", "program": "dft", "known_error": "In our tests on 21 metals, its reflectance near 633 nm missed the measured one by 4 percentage points in the median, but by 19 to 28 in copper, TiN and AuAl₂, and in an earlier test by 38 in VN."}, "notes": ["The spectrum is that of independent particles, without local fields or spin–orbit coupling. The free electrons' damping isn't calculated, but taken as 0.1 eV. The transitions between bands are smeared by 0.1 eV, and their lifetimes, which would smooth peaks and dips, are left out.", "A reflectance is a flat surface's at normal incidence, and the colour is that of its mirror reflection in daylight. They and ε are means over polarisations. The film is free-standing and has that mean ε, and the sunlight is AM1.5G. The sphere is far smaller than the wavelength, and a value for a range is a mean over photon energy. The dip is the lowest clear local minimum from 390 to 750 nm, and its place is only rough.", "The lowest plasmon is taken as the first energy at which ε₁ rises through zero with an ε₂ under 2, or under 5 if that zero is sharp. The strongest peak of energy loss can lie far higher. Over 8 eV ε₁ often grazes zero, so the plasmon can be many eV wide, and another zero could have counted. Its energy hasn't been tested against measurement."], "values": {"unscreened_plasma_energy_of_free_electrons_eV": 6.34, "least_unscreened_plasma_energy_over_polarisations_eV": 5.67, "polarisation_of_plasmon_and_onset": "along c", "lowest_plasmon_eV": 11.22, "interband_onset_eV": null, "reflectance_percent": {"450 nm": 56, "550 nm": 60, "633 nm": 59, "650 nm": 60}, "permittivity_at_633_nm": {"ε1": -0.28, "ε2": 28}, "dip_in_reflectance": {"wavelength_nm": 420, "reflectance_percent": 55}, "interband_ε2": {"0.5 eV": 84, "0.75 eV": 38, "1 eV": 28, "1.25 eV": 26, "1.5 eV": 27, "2 eV": 28, "3 eV": 23, "5 eV": 16}, "plasmonic_quality_−ε1/ε2_at_633_nm": 0.01, "colour_CIELAB": {"L*": 82, "a*": -2, "b*": 3, "C*": 4}, "sunlight_absorbed_by_an_opaque_piece_percent": 33, "daylight_through_a_10_nm_film_percent": 15, "width_of_hyperbolic_range_eV": 0.0, "absorption_of_a_small_sphere_in_water_um2_per_um3": {"400 to 700 nm": 10, "700 to 1350 nm": 4.3}, "mean_interband_ε2_from_800_to_2500_nm": 35}, "structure": {"cell": {"a": 4.354, "b": 12.987, "c": 6.155}, "sites": [["Ta", "2a", 0, 0, 0], ["V", "4l", 0, 0.5, 0.2553], ["V", "8n", 0, 0.1694, 0.2532], ["Mo", "2d", 0, 0, 0.5], ["Mo", "4i", 0, 0.3346, 0], ["Mo", "4j", 0, 0.3329, 0.5]], "relaxed_in": "r²SCAN", "starting_structure": "a calculated one from the Alexandria database"}, "ground_state": {"method": "r²SCAN", "program": "dft", "energy_above_hull_meV_per_atom": 42, "magnetic_order": "none"}, "notes_on_the_results": {"notes": ["The free electrons' plasma energy is 6.34 eV (6.2 along a, 5.7 along b and 7.0 along c). The plasmon is given for light polarised along c, where the crystal conducts best. That polarisation's ε₁ first rises through zero at 1.97 eV, but with an ε₂ of 29 that is too damped to count as a plasmon. The lowest zero that is sharp, or has little loss, is the plasmon at 11.22 eV.", "For light polarised along c, the ε₂ of the transitions between bands is already over 1 at 0.3 eV, the lowest energy that is looked at, so no onset is given. A clear window, in which it stays under 1 just above the plasmon, is looked for only where the plasmon lies under 5 eV.", "The absorption of a small sphere of it in water has no strong, clear peak between 0.5 and 5 eV, but rises to 25 μm² per μm³ by 5 eV. The sphere's plasmon needs ε₁ near −3.5 and a small ε₂.", "From 1.96 eV to 2.11 eV, ε₁ is negative for one polarisation and positive for another, and that is the widest of several such stretches. But to count as hyperbolic it has to be larger in size than ε₂ in both, and no such range is 0.05 eV wide. Within that stretch it comes nearest at 2.02 eV, where ε is −0.39 + 27i along a, 0.37 + 29i along b and 0.21 + 29i along c."]}, "run_times": {"this_property": ["r²SCAN single point with independent-particle optics (12 atoms, 360 k-points, 180-point k-mesh for the optics, 198 bands, k·p interpolation between the k-points): 3.4 min on 4 vCPUs (AMD EPYC)."]}}